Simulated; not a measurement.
{"material": "amorphous P₂Si₂O₉ on Si", "family": "amorphous insulators on silicon, germanium and other cubic channels", "design": {"channel": "Si", "host": "P", "guest": "Si", "share": 0.5, "nitrogen": 0}, "what": "one cell of amorphous P₂Si₂O₉", "formula": "O81P18Si18", "method": "Quenched from the melt with the learned potential PET-MAD, which also gave the vibrations, and relaxed with its cell in r²SCAN (our DFT code). The gap with vibrations is from one snapshot, so its difference from the gap at rest is noisy. A gap is at Γ. It passes over one filled level for every 20 anions, and up to as many empty ones that are spread over fewer than ten atoms. The optical permittivity is from r²SCAN in VASP.", "check_against_measurements": {"summary": "This method failed its check, against internal photoemission from one group on 12 channels and photoemission from seven groups on silicon. Between channels, a change in the insulator's conduction edge over the channel's valence edge was 0.68 eV off (root mean square), where 0.5 was allowed and predicting no change gives 0.70. A change of insulator was 0.69 eV off for electrons, against 0.64, and 0.87 for holes, against 0.92. Without silica, both were about twice as far off as predicting no change. Against internal photoemission, the conduction edges of insulators other than silica lay 0.5 eV too low on silicon, on average, and 0.5 eV too high on germanium. Barriers for holes were 0.7 eV too high on average, and Al₂O₃'s and HfO₂'s on silicon 0.9 to 2.3 eV too high. Nine of the alloy channels weren't compared, SiGe among them. The channel's gap, which the barrier for electrons subtracts, is unchecked, as are the density, the permittivity and the bonds.", "properties": {}}, "caveats": ["By our own rule, a cell is partly crystallised if its cations' strongest Bragg peak is over half a perfect crystal's. Glassy ones have 0.15 to 0.4 of it, and some lie between.", "The hybrid's gaps of these glasses can miss those of real films by about 2 eV either way. Silica's is 9.9 eV against a measured 8.9 (Afanas'ev and Stesmans, 2000)."], "quench_ps": 13.8, "partly_crystallised": false, "density_g_cm3": 2.232, "optical_permittivity_zz": 2.132, "gap_ev": {"r2scan": 5.728, "hse06": 6.846, "dielectric_dependent_pbe0": 9.924, "dielectric_dependent_pbe0_with_vibrations": 9.158}, "cations": {"P": {"anions_around": 4.0, "median_bond_angstrom": 1.567}, "Si": {"anions_around": 4.111, "median_bond_angstrom": 1.627}}, "largest_force_left_ev_angstrom": 0.025, "structure_from_learned_potential": {"lattice_angstrom": [[12.013, 0.0, 0.0], [0.0, 12.013, 0.0], [0.0, 0.0, 12.013]], "sites_fractional": [["O", 0.0454, 0.9708, 0.0267], ["O", 0.6318, 0.0569, 0.4704], ["O", 0.6996, 0.0777, 0.1292], ["O", 0.2873, 0.6156, 0.7042], ["O", 0.419, 0.2801, 0.377], ["O", 0.6992, 0.2453, 0.3999], ["O", 0.9722, 0.3648, 0.125], ["Si", 0.7945, 0.5537, 0.4272], ["O", 0.5492, 0.5564, 0.2072], ["O", 0.9835, 0.6164, 0.1785], ["O", 0.535, 0.2444, 0.7307], ["O", 0.5147, 0.1253, 0.2388], ["O", 0.2042, 0.2274, 0.8166], ["O", 0.5125, 0.9777, 0.0695], ["Si", 0.1652, 0.35, 0.7902], ["O", 0.0767, 0.8356, 0.8542], ["Si", 0.3455, 0.5317, 0.7978], ["Si", 0.0014, 0.8636, 0.9607], ["O", 0.2432, 0.6967, 0.5212], ["O", 0.2982, 0.8077, 0.8911], ["O", 0.4095, 0.0773, 0.4208], ["Si", 0.415, 0.3204, 0.5049], ["O", 0.2939, 0.1384, 0.2463], ["P", 0.5597, 0.5915, 0.3364], ["Si", 0.8068, 0.1183, 0.1985], ["O", 0.9482, 0.3504, 0.4705], ["P", 0.7678, 0.7871, 0.5364], ["O", 0.0354, 0.6943, 0.5684], ["O", 0.8437, 0.2457, 0.8314], ["P", 0.0281, 0.0963, 0.0587], ["P", 0.0306, 0.2745, 0.4261], ["P", 0.0657, 0.3517, 0.1997], ["O", 0.0321, 0.3557, 0.8138], ["O", 0.9858, 0.0126, 0.629], ["O", 0.8181, 0.892, 0.5036], ["O", 0.1136, 0.6508, 0.3682], ["P", 0.934, 0.7308, 0.14], ["O", 0.8238, 0.7048, 0.0708], ["O", 0.5919, 0.6479, 0.7252], ["O", 0.9204, 0.5619, 0.3795], ["Si", 0.4424, 0.1553, 0.6893], ["O", 0.4667, 0.7803, 0.0071], ["P", 0.1225, 0.6513, 0.4978], ["O", 0.0383, 0.258, 0.2983], ["O", 0.5157, 0.4076, 0.0711], ["P", 0.925, 0.3001, 0.7614], ["O", 0.5439, 0.1997, 0.0363], ["O", 0.9188, 0.0912, 0.1331], ["O", 0.732, 0.719, 0.8663], ["Si", 0.2667, 0.1202, 0.8691], ["Si", 0.0228, 0.5721, 0.299], ["P", 0.609, 0.454, 0.1478], ["P", 0.7061, 0.6824, 0.7449], ["O", 0.4133, 0.3179, 0.917], ["O", 0.2749, 0.1337, 0.003], ["O", 0.8159, 0.6753, 0.5015], ["O", 0.1332, 0.5154, 0.5188], ["Si", 0.7444, 0.1166, 0.4357], ["O", 0.7862, 0.4266, 0.3365], ["O", 0.2199, 0.8156, 0.6929], ["P", 0.9513, 0.1188, 0.5853], ["Si", 0.7702, 0.4704, 0.6659], ["O", 0.4842, 0.0446, 0.6228], ["O", 0.9187, 0.8125, 0.2284], ["O", 0.6606, 0.8442, 0.0266], ["O", 0.6482, 0.8765, 0.3025], ["Si", 0.201, 0.8699, 0.8173], ["P", 0.5821, 0.8215, 0.3877], ["O", 0.4425, 0.4571, 0.7444], ["O", 0.3691, 0.2744, 0.121], ["O", 0.7507, 0.7822, 0.6696], ["O", 0.7145, 0.4795, 0.096], ["O", 0.8081, 0.0735, 0.3259], ["O", 0.1707, 0.3641, 0.6521], ["O", 0.6871, 0.6036, 0.3532], ["P", 0.3024, 0.729, 0.6391], ["O", 0.7961, 0.5894, 0.7258], ["Si", 0.4067, 0.1585, 0.3146], ["O", 0.6411, 0.7738, 0.4949], ["O", 0.239, 0.4534, 0.8344], ["O", 0.6633, 0.4165, 0.7238], ["O", 0.9775, 0.2204, 0.6654], ["O", 0.1225, 0.1173, 0.1431], ["O", 0.543, 0.9224, 0.8653], ["O", 0.3177, 0.4212, 0.5125], ["O", 0.3879, 0.6172, 0.896], ["Si", 0.5044, 0.0179, 0.4933], ["O", 0.7558, 0.4807, 0.5342], ["O", 0.0242, 0.1691, 0.962], ["P", 0.545, 0.8857, 0.9804], ["O", 0.179, 0.3145, 0.1539], ["Si", 0.54, 0.3749, 0.6958], ["O", 0.0196, 0.7588, 0.045], ["O", 0.8819, 0.3991, 0.6894], ["O", 0.3807, 0.113, 0.799], ["O", 0.0266, 0.1538, 0.4761], ["O", 0.2091, 0.0017, 0.8342], ["O", 0.1564, 0.3152, 0.4535], ["Si", 0.7713, 0.7861, 0.9747], ["P", 0.7285, 0.324, 0.3023], ["Si", 0.5667, 0.0933, 0.1196], ["P", 0.1952, 0.4066, 0.537], ["O", 0.0926, 0.4572, 0.2747], ["P", 0.3522, 0.7202, 0.9714], ["O", 0.4145, 0.7682, 0.6207], ["O", 0.3699, 0.227, 0.5946], ["O", 0.8293, 0.1359, 0.5412], ["O", 0.4897, 0.8911, 0.4456], ["O", 0.7925, 0.2555, 0.215], ["O", 0.5155, 0.7158, 0.3395], ["O", 0.8685, 0.8721, 0.9384], ["P", 0.4539, 0.2958, 0.0289], ["O", 0.5248, 0.3714, 0.5604], ["O", 0.4955, 0.5175, 0.4066], ["Si", 0.2456, 0.1904, 0.1281], ["O", 0.2867, 0.6881, 0.0677], ["O", 0.6145, 0.3579, 0.244]]}, "structure_after_r2scan": {"lattice_angstrom": [[12.129, -0.025, -0.022], [-0.025, 12.236, -0.493], [-0.022, -0.493, 11.847]], "sites_fractional": [["O", 0.0491, 0.9601, 0.0436], ["O", 0.6345, 0.061, 0.4463], ["O", 0.6983, 0.0895, 0.1042], ["O", 0.2915, 0.6099, 0.7045], ["O", 0.4196, 0.276, 0.3775], ["O", 0.6985, 0.2492, 0.3896], ["O", 0.9833, 0.3455, 0.0982], ["Si", 0.787, 0.5503, 0.4391], ["O", 0.5397, 0.5487, 0.2185], ["O", 0.9778, 0.624, 0.1841], ["O", 0.5316, 0.2535, 0.7341], ["O", 0.5187, 0.1348, 0.2248], ["O", 0.2021, 0.2276, 0.8067], ["O", 0.512, 0.9863, 0.0499], ["Si", 0.1657, 0.3483, 0.7851], ["O", 0.0873, 0.8305, 0.8601], ["Si", 0.3436, 0.5341, 0.8013], ["Si", 0.0076, 0.8532, 0.9669], ["O", 0.2445, 0.6835, 0.5234], ["O", 0.3059, 0.8192, 0.9007], ["O", 0.4173, 0.071, 0.3992], ["Si", 0.4139, 0.3215, 0.5079], ["O", 0.2976, 0.1398, 0.2332], ["P", 0.5467, 0.582, 0.353], ["Si", 0.8065, 0.1269, 0.1765], ["O", 0.9525, 0.3606, 0.4729], ["P", 0.758, 0.7826, 0.5635], ["O", 0.0406, 0.6889, 0.5864], ["O", 0.8494, 0.2521, 0.8364], ["P", 0.0321, 0.0875, 0.0453], ["P", 0.0269, 0.2815, 0.4168], ["P", 0.0616, 0.3488, 0.1907], ["O", 0.0354, 0.3561, 0.8164], ["O", 0.9895, 0.0204, 0.5967], ["O", 0.8102, 0.8834, 0.5362], ["O", 0.1057, 0.6432, 0.3777], ["P", 0.9419, 0.7396, 0.1497], ["O", 0.8248, 0.721, 0.0896], ["O", 0.593, 0.6365, 0.7324], ["O", 0.9066, 0.5718, 0.382], ["Si", 0.4415, 0.1643, 0.684], ["O", 0.4775, 0.7848, 0.0059], ["P", 0.1219, 0.6434, 0.5077], ["O", 0.0238, 0.2639, 0.2859], ["O", 0.5208, 0.4053, 0.0646], ["P", 0.926, 0.3028, 0.7636], ["O", 0.5355, 0.2016, 0.0204], ["O", 0.918, 0.1006, 0.1109], ["O", 0.7239, 0.7086, 0.8889], ["Si", 0.2634, 0.1238, 0.8579], ["Si", 0.0088, 0.5748, 0.3021], ["P", 0.6071, 0.454, 0.1516], ["P", 0.7036, 0.6757, 0.7612], ["O", 0.4, 0.3184, 0.916], ["O", 0.2749, 0.1441, 0.9939], ["O", 0.803, 0.6701, 0.5234], ["O", 0.133, 0.5107, 0.5224], ["Si", 0.7433, 0.1235, 0.4163], ["O", 0.7864, 0.4264, 0.3393], ["O", 0.2311, 0.8068, 0.698], ["P", 0.9505, 0.1248, 0.5665], ["Si", 0.7721, 0.4679, 0.6749], ["O", 0.4933, 0.0606, 0.6089], ["O", 0.9448, 0.8276, 0.2396], ["O", 0.6673, 0.8588, 0.0357], ["O", 0.661, 0.8379, 0.3199], ["Si", 0.2085, 0.8693, 0.8228], ["P", 0.5841, 0.8072, 0.4056], ["O", 0.4457, 0.461, 0.7562], ["O", 0.3713, 0.2824, 0.1232], ["O", 0.7447, 0.7778, 0.6982], ["O", 0.7126, 0.485, 0.1075], ["O", 0.805, 0.0804, 0.3011], ["O", 0.1626, 0.3573, 0.6448], ["O", 0.6719, 0.5894, 0.3756], ["P", 0.3095, 0.7174, 0.6407], ["O", 0.7972, 0.5886, 0.7382], ["Si", 0.4101, 0.1573, 0.3041], ["O", 0.6316, 0.7728, 0.5216], ["O", 0.2393, 0.4541, 0.8294], ["O", 0.666, 0.4161, 0.7308], ["O", 0.9723, 0.223, 0.6586], ["O", 0.1206, 0.1313, 0.1302], ["O", 0.5623, 0.8974, 0.8537], ["O", 0.3151, 0.4176, 0.5198], ["O", 0.3782, 0.6247, 0.9047], ["Si", 0.5107, 0.0235, 0.4776], ["O", 0.7593, 0.4741, 0.5417], ["O", 0.0325, 0.1282, 0.9332], ["P", 0.5552, 0.8835, 0.9738], ["O", 0.1833, 0.3199, 0.1654], ["Si", 0.5415, 0.3796, 0.7024], ["O", 0.0211, 0.7508, 0.0458], ["O", 0.8819, 0.3994, 0.6993], ["O", 0.3765, 0.1159, 0.7857], ["O", 0.0212, 0.1636, 0.4582], ["O", 0.2139, 0.9998, 0.8284], ["O", 0.1551, 0.3166, 0.4385], ["Si", 0.7749, 0.7897, 0.989], ["P", 0.727, 0.3264, 0.297], ["Si", 0.566, 0.103, 0.1003], ["P", 0.1925, 0.4035, 0.535], ["O", 0.0706, 0.4586, 0.2688], ["P", 0.3562, 0.7354, 0.98], ["O", 0.421, 0.7512, 0.6201], ["O", 0.3688, 0.2312, 0.5923], ["O", 0.8285, 0.1394, 0.5237], ["O", 0.4962, 0.8925, 0.4477], ["O", 0.7934, 0.2612, 0.2044], ["O", 0.5072, 0.7049, 0.3631], ["O", 0.8755, 0.8609, 0.942], ["P", 0.4485, 0.2982, 0.0246], ["O", 0.5243, 0.3721, 0.5649], ["O", 0.4778, 0.5106, 0.4144], ["Si", 0.247, 0.1987, 0.1238], ["O", 0.2952, 0.7201, 0.0823], ["O", 0.6143, 0.3586, 0.2407]]}, "run_times": ["r²SCAN and HSE06 on the channel's crystal in our DFT code (8 atoms): 26 s on 16 vCPUs (Intel Xeon).", "melt, quench and vibrations of the glass with PET-MAD, 6 runs (117 atoms): 1,514 to 3,008 s each on 4 vCPUs (AMD EPYC, Intel Xeon).", "r²SCAN relaxation of the glass in our DFT code, 6 runs (117 atoms): 183 to 1,057 s each on 16 vCPUs (AMD EPYC).", "levels of the glass in our DFT code, once with HSE06 and twice with dielectric-dependent PBE0, 6 runs (117 atoms): 254 to 480 s each on 16 vCPUs (AMD EPYC).", "melt and quench of the insulator on the channel with PET-MAD, 10 runs (234 atoms): 534 to 1,705 s each on 16 vCPUs (AMD EPYC, Intel Xeon).", "r²SCAN relaxation of the stack in our DFT code, 10 runs (234 atoms): 142 to 452 s each on 16 vCPUs (AMD EPYC, Intel Xeon)."]}